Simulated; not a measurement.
{"formula": "Ba3AlF9", "space_group": "Pnma", "property": "point defect", "of": {"defect": "O on F's site", "site": ["F", "8d", 0.0458, 0.0179, 0.4071]}, "method": {"name": "r²SCAN supercell at one k-point, searched from several starting structures in PBEsol, corrected for its size, and set against HSE06's band edges", "program": "VASP 6.6.1, with our DFT code for the band edges and the permittivity, and pydefect 0.10.1 for the correction", "known_error": "Twenty-four acceptors' levels were 0.26 eV from measured ones on average, and mostly too deep; formation energies were 0.5 eV off for Schottky and Frenkel pairs, nearly all in halides, and a like calculation of neutral oxygen vacancies was 0.8 eV off."}, "notes": ["Each charge's spin was chosen at a k-point that splits degenerate levels, and in PBEsol unless another came close there, so a higher one may be the true one. Only the nearest neighbours are listed, so longer bonds may be left out.", "The remaining notes are on the crystal's structure and ground state.", "The gap of a halide in r²SCAN is typically 25 to 35% too narrow, by our tests."], "caution": "Some of these results are doubtful; see the notes after them.", "values": {"stable_charges": null, "transition_levels": null, "formation_energy_with_fermi_level_at_valence_band_top_eV": null, "formation_energy_with_fermi_level_in_mid_gap_eV": null}, "structure": {"cell": {"a": 10.072, "b": 5.543, "c": 14.835}, "sites": [["Ba", "4c", 0.053, 0.25, 0.1015], ["Ba", "4c", 0.1699, 0.25, 0.5429], ["Ba", "4c", 0.2653, 0.25, 0.8202], ["Al", "4c", 0.4788, 0.25, 0.1682], ["F", "4c", 0.1381, 0.25, 0.275], ["F", "4c", 0.3281, 0.25, 0.1011], ["F", "4c", 0.3601, 0.25, 0.6523], ["F", "8d", 0.0458, 0.0179, 0.4071], ["F", "8d", 0.0812, 0.5192, 0.7413], ["F", "8d", 0.1491, 0.0032, 0.9567]], "relaxed_in": "r²SCAN", "starting_structure": "a measured one from the Crystallography Open Database"}, "ground_state": {"method": "r²SCAN", "program": "our DFT code", "energy_above_hull_meV_per_atom": 8, "magnetic_order": "none"}, "notes_on_the_results": {"notes": ["Charges from +1 to −1 were calculated, in a supercell of 104 atoms whose images lie 11.1 Å apart. There, at one mean-value k-point, away from Γ, VASP relaxed 13 defect structures with PBEsol, and then, with r²SCAN, the best at each charge that the defect held. A relaxation stops, often at its first step in the second functional, once it is predicted to gain under 4 meV more in the first or 8 meV in the second, and that gain is counted. One that runs out of steps may have up to 50 meV left. The size correction (after Kumagai and Oba) uses a static permittivity of 8 to 55 by axis. Of three sites it is on the one that is lowest at a charge of −1, by 0.14 and 0.94 eV in PBEsol. Its other charges were started only there, and on another site its levels may differ. Of the six sites that F has, only three were calculated.", "The band edges are HSE06's, by our DFT code, 8.9 eV apart. Aligned by the mean electrostatic potential, HSE06's valence-band top lies 1.06 eV below r²SCAN's, and its conduction-band bottom 0.29 eV above r²SCAN's, whose gap is 7.61 eV with the supercell's settings. Unless it is said below, a deep level stays put while those edges move, so its depth changes by that edge's shift.", "The defect's levels aren't settled, since at a charge of +1 a run didn't finish or didn't settle.", "The study goes on without counting those runs of the defect, so none of the numbers below is settled. As the Fermi level rises through the gap, the defect's charge goes from +1 to 0, then −1. (+1/0) lies 1.16 eV above the valence-band top and 7.79 eV below the conduction-band bottom. (0/−1) lies 3.21 eV above the valence-band top and 5.74 eV below the conduction-band bottom. A missing state could only deepen the acceptor level.", "At a charge of −1, it has 1 Al at 1.77 Å and 3 Ba at 2.57 Å, where F had 1 Al at 1.83 Å and 3 Ba at 2.70 to 2.74 Å. At a charge of 0, with one unpaired electron and 87% of the atoms' spin on one O, it has 1 Al at 1.87 Å and 3 Ba at 2.73 to 2.76 Å, where F had 1 Al at 1.83 Å and 3 Ba at 2.70 to 2.74 Å. At a charge of +1, with two unpaired electrons and 62% of the atoms' spin on one O, it has 1 Al at 1.92 Å, 1 F at 2.28 Å and 3 Ba at 2.75 to 2.84 Å, where F had 1 Al at 1.83 Å and 3 Ba at 2.70 to 2.74 Å.", "Formation energy, not settled: 0.73 eV with the Fermi level in mid-gap (0.83 eV at the valence-band top and −3.74 eV at the conduction-band bottom), under the conditions of growth that favour the defect most, with chemical potentials, counted from the elements at 0 K, of −1.10 eV for O and −3.16 eV for F, in equilibrium with O₂ gas at 1000 K and 1 bar, solid BaF₂ from the Materials Project, solid Ba₃Al₂F₁₂ from the Materials Project and solid Al₂O₃ from the Materials Project. Where the energy is below zero, the defect would form until it had moved the Fermi level. These energies put the crystal 8 meV per atom above its competing phases of other formulas, which is within the functional's error, so it is taken as level with them, which narrows the chemical potentials' range or fixes them.", "At a charge of 0 the defect can capture an electron from the conduction-band bottom, which frees 5.74 eV. Its luminescence isn't settled, since its levels aren't, so these numbers are only for information. The atoms then move, by 6.1 amu^½ Å in mass-weighted distance, and give 1.92 eV to phonons, so the emission peaks at 3.82 eV. Of that relaxation, 0.64 eV is the correction for the cell's size, mostly for the ions' polarisation beyond it. The motion and its forces are only those within the cell. By the forces that set off that motion, the phonons' mean energy is 47 meV, and so the Huang–Rhys factor is 40. That makes the band 0.71 eV wide at half its height in the cold, and 0.83 eV at 300 K. The two states' parabolas cross 1.9 eV up, which is the classical barrier to capture without light. Any error in HSE06's gap passes into these energies.", "At a charge of +1 at least one starting structure didn't settle, or rearranged the whole cell, and is left out."]}, "run_times": {"this_property": ["Our DFT code, r²SCAN single point (52 atoms, 12 k-points): 26 s on 4 vCPUs (AMD EPYC).", "Our DFT code, HSE06 single point (52 atoms, 8 k-points): 2.5 min on 32 vCPUs (AMD EPYC).", "Our DFT code, r²SCAN single point with band energies (52 atoms, 30 k-points, bands at 4 k-points): 21 s on 16 vCPUs (AMD EPYC).", "Our DFT code, r²SCAN DFPT Γ-point phonons, permittivity and Born charges with their ground state (52 atoms, 12 k-points, further k-points of its own for the field's response): 3.6 min on 16 vCPUs (AMD EPYC).", "pydefect, finite-size charge corrections, 14 runs: 2 to 4 s each on 4 vCPUs, summing to 45 s.", "Its runs, timed or not, include those on the perfect crystal, and any on an element, but not those behind its hull of competing phases."]}}